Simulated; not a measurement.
{"formula": "CaPtF6", "space_group": "R-3", "property": "refractive index and optical absorption", "method": {"name": "r²SCAN by independent particles, moved to HSE06's gap, without excitons, local fields, phonons or spin–orbit coupling", "program": "dft", "known_error": "In our tests on 54 crystals with direct gaps over 1.2 eV, it missed the refractive index measured below the gap by 3% on average, while Abbe numbers were about a quarter too high, and absorption near the edge was often only half the measured."}, "notes": ["If p, d or f levels of Pt form a band edge, spin–orbit coupling mixes them, which can brighten a weak or forbidden transition, though not one that parity forbids.", "If this gap lies between the filled and the empty d levels of Pt, excitations within that shell can absorb light far below it.", "The onsets share the error of HSE06's gap. We have no test on such crystals, and in our tests on nine compounds of Pd, Pt or Ir without moments, none an oxide, fluoride or chloride, HSE06 missed the measured gap by 0.3 eV on average, either way.", "Coordinates of k are in the reciprocal axes of the conventional cell.", "The remaining notes are on the crystal's structure and ground state.", "In our tests on compounds of Rh, Ir, Pd, Pt or Au with oxygen or a halogen, the gap in r²SCAN was typically 30 to 50% narrower than HSE06's, which may itself be too wide.", "With spin–orbit coupling a gap in r²SCAN is usually too narrow, so it needn't be nearer the real one than the gap without."], "caution": "Some of these results are doubtful; see the notes after them.", "values": {"refractive_index_at_long_wavelengths": 1.58, "electronic_permittivity": 2.5, "refractive_index_at_589_nm": 1.6, "refractive_index_at_589_nm_by_polarisation": {"across c": 1.59, "along c": 1.61}, "birefringence_at_long_wavelengths": 0.018, "birefringence_at_589_nm": 0.02, "abbe_number": 51, "onset_of_direct_absorption_at_1_per_μm_eV": 5.04, "onset_above_band_gap_eV": 0.08, "onset_of_direct_absorption_at_10_per_μm_eV": 7.45, "direct_absorption_at_589_nm_per_μm": 0, "efficiency_of_an_ideal_solar_cell_0.5_μm_thick_by_direct_absorption_percent": 0.0}, "structure": {"cell": {"a": 5.227, "c": 14.859}, "sites": [["Ca", "3a", 0, 0, 0], ["Pt", "3b", 0, 0, 0.5], ["F", "18f", 0.0328, 0.3677, 0.2437]], "relaxed_in": "r²SCAN", "starting_structure": "a measured one from the Crystallography Open Database"}, "ground_state": {"method": "r²SCAN", "program": "dft", "energy_above_hull_meV_per_atom": 0, "magnetic_order": "none"}, "notes_on_the_results": {"notes": ["Every transition is moved up by 1.71 eV, which makes the least direct gap 4.97 eV, as in HSE06. That is also its band gap.", "The transition across r²SCAN's least direct gap, at the zone-boundary point k = (0, 0.5, 1), is forbidden or nearly so: its Kane energy 2|p|²/m is under 0.01 eV. No transition at that point up to 3.0 eV higher has a mean Kane energy of 1 eV.", "The polarisations' onsets lie close together: their spread, from where one reaches 1 per μm to where all do, is 0.07 eV.", "Up to 12 eV, the mean ε₂, smoothed, has peaks of 0.37 at 5.3 eV, 3.1 at 8.0 eV, 12 at 9.1 eV and 0.73 at 10.3 eV.", "Spin–orbit coupling, which is left out, narrows the least direct gap by 0.19 eV, and may move the onsets by as much."]}, "run_times": {"this_property": ["HSE06 single point with band energies (8 atoms, 50 k-points, bands at 3 k-points): 16 s on 16 vCPUs (AMD EPYC).", "r²SCAN single point with independent-particle optics, 2 runs (8 atoms, 162 k-points): 10 s (1 k-point for the optics, 24 empty bands) and 15 min (36 empty bands) on 4 vCPUs (Intel Xeon).", "Together these used 65 vCPU-minutes."]}}